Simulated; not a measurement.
{"film": "TiN", "face": "TiN(100)", "precursor": "TiF4", "co_reactants": ["H2", "NH3"], "about": "A calculated cycle of thermal atomic layer deposition (ALD), in growth on one face of the film itself, so it says nothing of nucleation on another material. Its values are calculated, and use a measurement only where they say so. The precursor and the process may never have been tried, and volatility wasn't calculated. * marks an adsorbed species, (g) a gas and (s) a solid. Formulas show which atoms are joined, and no multiple bonds.", "caveat": "In rev-vdW-DF2's tests of this slab with Cl, CO and an adatom, a finer k-mesh than the energies' moved an energy of adsorption by up to 0.03 eV (1.4%), a wider cell (where the site was the same) by 0.010 eV (0.5%), and more held layers by 0.12 eV (6.2%), where the percentages are of those energies' mean size. Its low work function can bring the program's warning of density in the vacuum, but 7.5 Å more vacuum moved the energies of NH₃, NH₂ and Br by under 0.001 eV (0.1% of their binding). Vibrations are taken on a rigid slab, so by the reduced mass the stretch of a bond to one of its N, other than H's, can be a quarter or more too low.", "series": ["Thermal ALD on TiN(100) with H2 and then NH3, in which the metal's precursor changes", "Thermal ALD on TiN(100) from TiF4, in which the co-reactant changes", "Thermal ALD from TiF4 and H2 and then NH3, in which the film or its face changes"], "conditions": "TiF4 at 10 Pa for 2 s, then H2 at 100 Pa for 10 s, then NH3 at 100 Pa for 10 s, each followed by 5 s in vacuum.", "method": {"slab": "The slab was cut from the crystal at rev-vdW-DF2's lattice (a = 4.230 Å), and is 6.4 Å thick, with its lowest 50% of atoms held and N and Ti outermost. In rev-vdW-DF2 it had the lowest surface energy of 6 endings with the film's own formula, of 6 low-index faces that aren't polar, each in its smallest cell.", "dft": "Plane-wave PAW DFT in our DFT code. Each adsorbed fragment and each step was calculated alone on a slab about 11 to 14 Å wide. Learned potentials proposed poses and paths, and rev-vdW-DF2 gave the structures and the adsorbates' harmonic vibrations. r²SCAN+rVV10, optB88-vdW and RPBE are single points on those. optB88-vdW is close kin to rev-vdW-DF2, so their agreement shows little. RPBE has no dispersion, and can leave a molecule unbound on those structures, which acts as a false barrier to its landing, so its kinetics means little for bulky precursors.", "network": "The steps were listed by rule: the loss of each ligand, the scissions of small fragments, chosen transfers of H and of ligands, and the ways to volatile products. A step outside that list may be faster. A metal complex or silane that any of our cycles doses is taken only in the pose in which it lands, even where a step makes it on the face. Some have a form that is lower by 0.2 to about 2 eV, so such a step can be far too slow. On a nitride the metal can also take one NH3, or a fragment of it, which may have fewer H as ligands leave. It keeps that while its other ligands leave in one assumed order. The metal and its N then join a nitride as at a kink, bare or with one adsorbed O, or in the further run with one halogen, and nitrides can grow in every run. No N bridges two adsorbed metal atoms, and the slab's own N can be bonded to, but leaves only by way of the solid. An amine or a hydrazine gives the metal N only by breaking on the face. For crowding, species with only N, H and the metal count as a co-reactant's, whichever reactant brought their N.", "rates": "Harmonic transition-state theory, on the adsorbates' own modes less a saddle's lowest, with those under 50 cm⁻¹ raised to that, and ideal gases with their full entropy. There's no tunnelling, and equivalent paths count once. Diffusion and a molecule's landing in its adsorbed state are assumed to have no barrier. An atom joins or leaves a solid, with no barrier, as a bare adatom. On a flat face a lone one usually lies well above the solid, so the last ligand may leave more easily at a real step or island. A metal atom can also do so with one of the face's O, as at a kink, and in a further run with one halogen. Either can give etching, which may or may not be real. Where DFT's layers of a compound film's own elements, or of Al or Zn, gather into islands, atoms also pass straight between those and the solids, which can speed etching as well as growth, though a step's values are a lone adatom's. Other atoms first have to leave theirs.", "simulation": "Our own mean-field rate equations, with 15 sites a nm² and nothing fitted to measurements, ran from the clean face for up to 100 cycles. Residues can go on building up for thousands, so even a growth that isn't marked as still changing may later fall, or stop. By-products never return, one with a metal, Si or B but no C or H leaves no faster than its vapour pressure in that functional allows (where it isn't also a reactant, and the calculated solids and 100 Pa of O2 can make it up; RPBE's is often many powers of ten above the others', and can give false etching), and the face keeps its structure. In a cycle, residues stay on top and block the face, and a solid that their chemical potentials favour is only noted. The precursor was also run by itself, on the steps that all its cycles on this face share, and once more with its metal's carbides, nitrides, oxides and phosphides free to grow and one atomic layer of the film within reach. Any carbon of its own can also become graphite, with no barrier, in a third such run, and in no other. In those three its own O, and its N except on a nitride, are crowded as its other fragments are. No other solid has a surface of its own, so the model can miss the growth of an oxide that ends a real window. The cycles ended sooner only where they repeated exactly, or were very slow to integrate. Any others are marked as still changing if their deposit varied by over 5% plus 0.005 atoms a nm² in the last 30, unless they swing. A swing's mean can depend on the time steps. The metal and each calculated compound of the film's two elements can grow, with no barrier to nucleation or to mixing, though a bare metal atom reaches a compound only through its pure solid, and one atomic layer of the earlier film can react in each cycle, or in the whole of a reactant's run by itself. Many windows rest on that depth. Bare foreign adatoms that are under 1e-20 a site name no solid, unless the face also holds islands of them, or bare carbon chains.", "crowding": "A fragment's binding weakens as in DFT's layers of it, or of one with the same two or more atoms other than H, and steeply beyond the densest, which a small cell can make too sharp for a large ligand. Any other, and NH3, is raised by the layer's spreading pressure times its van der Waals footprint, and if it's volatile by at most its binding. Any attraction in DFT's layers is left out, unless single atoms gather into islands. A gas with a calculated vapour pressure counts as volatile above 1e-4 Pa, a sharp switch that can itself start or stop the growth. Only this cycle's own layers lend their curves, so another cycle on this face may crowd the same fragment differently. A molecule that may lie on top of the layer takes almost no room, so one that evaporates slowly can pile up past a layer. A metal complex's saddle is raised as its reactants are, and any other by the mean of its two sides. There are no hydrogen bonds between unlike species, so NH3 and H2O are hindered too much. In 5678 of our rev-vdW-DF2 calculations of a fragment or a saddle in a layer of another, made after this rule was chosen, the mean rise was 0.52 eV, and 0.80 eV by this rule, whose mean error was 0.50 eV (77% of the rises' mean size). 40% of those layers were of O, CO, Cl or F, and 75% on pure metals. A full layer can jam, since a step's products need their whole size in it, which can give a false lack of growth. Growth can be very sensitive to those sizes: making one residue 7% smaller cut one cycle's a hundredfold, and giving fragments that differ only in H their own sizes, in place of one, moved some onsets by over 200 K, in several functionals alike. The model also assumes that H crowds only H, that bare metal atoms crowd only each other, that a co-reactant's own O, N, halogen, Si, B, Al or Zn species crowd only each other (but for O beside a halide or oxide precursor), and that all the rest crowd each other. In DFT's layers those groups do crowd each other. The assumption stands in for a real layer's defects and for reactions on top of it, so the groups' amounts can add up to more than a real face holds. One further run has a single group."}, "checks_against_measurements": ["This model missed our pass mark against published processes (70% of each outcome right, and temperatures within 50 K, better than guessing their median and 75% in order). So did an earlier version, whose cases guided its changes. It ran at its own doses, on flat faces, and is fitted to no case, but wasn't built blind to any. Growth counted, self-limited or not, at any temperature that the paper tried, unless one foreign solid stayed favoured. The figures are rev-vdW-DF2's. Its new cases are too few for a pass. Of 6 processes that grew the metal, it grew it in 3, but all of those are just old cases with one more dose. In 6 that grew an oxide or a nitride, it grew no metal, but nothing else either. For 7 precursors, its temperatures of decomposition were a mean 219 K from the published ones (42% of the absolute temperature; +162 K with its sign), or 120 K (23%; +40 K) if their carbon can become graphite, against 85 K for guessing their median. Many of the published ones are only upper bounds, and one is disputed. On the old cases, which are no test of the changes, it grew the metal in 19 of the 24 that did (RPBE in 4, and rev-vdW-DF2 in 2 if every adsorbate crowds every other), and wrongly in 3 of the 11 that didn't. It was off by 78 K (16%; +58 K) in 18 lowest reported temperatures of growth, against 47 K for guessing, and by 267 K (50%; +255 K) in 8 of decomposition, or 126 K (24%; +37 K) with graphite, against 86 K. Temperatures outside 50 to 650 °C count as those ends, and without graphite 9 of the 15 precursors didn't decompose below 650 °C. Most of the processes that grew the metal burn the ligands of Ru, Rh or Ir, and none confirms the model's growth from a chloride, or of a silicide or an aluminide.", "The model also missed our pass mark on published processes for Co, Cu, Ni, Pt, W and four nitrides, with no silicide or aluminide among them. They were listed beforehand, but the model was then changed after runs on closely related cycles, and a few weren't calculated. In rev-vdW-DF2 it grew the metal in 13 of 15 that did (7 if every adsorbate crowds every other, and 4 in RPBE), though two of those were only a Cu precursor's own decomposition. The count stayed at 13 until more of nitrogen's steps were added, which made it 14, but that came after these results had been seen, so the gain is no test. It grew the metal in just 2 of 12 more that had been set aside as poorer tests. It grew a conducting nitride in 2 of 10 that did, and only from 450 °C. Of 28 that gave an oxide, another nitride or nothing, it wrongly grew the conductor in 11 (4 with that crowding), and nothing in 14. With O₂ or O₃ as the only co-reactant, all 12 processes of Co, Cu, Ni and W really gave oxides, but it gave the metal in 7. It was off by a mean 122 K (23% of the absolute temperature; +89 K with its sign) in 11 lowest reported temperatures of growth, most of all on the nitrides, against 79 K for guessing their median. In 11 temperatures of decomposition, many only bounds and none on Cu or Ni, it was off by 264 K (51%; +264 K), or 135 K (26%; +84 K) with graphite, against 66 K. Those figures count as 650 °C the 2 that didn't grow below that, and the 7 that didn't decompose (1 with graphite).", "Against the tabulated enthalpies of 26 whole reactions of 12 precursors (halides, carbonyls and RuO₄), for each molecule of precursor, the mean absolute error was 1.57 eV (47% of the mean size) in rev-vdW-DF2, 1.59 (47%) in r²SCAN+rVV10, 1.94 (57%) in optB88-vdW and 1.76 (52%) in RPBE. Every one was too far uphill in every method, so the methods' spread doesn't show this error. VASP repeated three of them in all but RPBE, and was a further 0.05 to 0.36 eV uphill (2% to 13% of the error). In rev-vdW-DF2, 93 differences between them of over 0.3 eV (5.1 on average) were 15% off, and 95% had the right sign. So rev-vdW-DF2 missed our pass mark (0.5 eV and 15%). For 3 that burn two precursors' ligands, the mean absolute error was 5.53 eV (8.9% of the mean size) in rev-vdW-DF2, 4.46 (7.1%) in r²SCAN+rVV10, 5.67 (9.1%) in optB88-vdW and 4.88 (7.8%) in RPBE. So rev-vdW-DF2 missed our pass mark (the same).", "Against 15 barriers of small molecules on Ru, Rh, Ir and NiAl, derived from measurements (three are those of functionals that match molecular beams, one of them RPBE), the mean absolute error was 0.41 eV (46% of the mean size) in rev-vdW-DF2, 0.50 (55%) in r²SCAN+rVV10, 0.35 (39%) in optB88-vdW and 0.16 (18%) in RPBE. On average rev-vdW-DF2 put the 7 from the gas 0.56 eV (77%) too low, the 5 splittings on the surface 0.29 eV (31%) too low and the 3 recombinations 0.28 eV (22%) too high. In rev-vdW-DF2, 29 differences between them of over 0.2 eV (0.87 on average) were 58% off, and 86% had the right sign. So rev-vdW-DF2 missed our pass mark (0.2 eV and 25%, with differences under 50% off and 85% right in sign). RPBE met it. Trends between faces are barely tested. No measured case had a halogen, a precursor or a large ligand, or was on Mo or a silicide.", "Against 9 binding energies of H, O and small molecules on Ru, Rh and Ir, derived from measurements, the mean absolute error was 0.33 eV (29% of the mean size) in rev-vdW-DF2, 0.49 (43%) in r²SCAN+rVV10, 0.33 (29%) in optB88-vdW and 0.29 (25%) in RPBE. In rev-vdW-DF2, all of them were too strong. RPBE's error is mostly that of NH₃ and two alkanes, which it binds too weakly or not at all. In rev-vdW-DF2, 7 differences between them of over 0.2 eV (0.61 on average) were 25% off, and 100% had the right sign. So rev-vdW-DF2 missed our pass mark (0.2 eV and 25%, with differences under 50% off and 85% right in sign). Trends between faces are barely tested. No measured case had a halogen, a precursor or a large ligand, or was on Mo or a compound."], "this_network": {"fragments": 59, "steps": {"with a saddle": 117, "with no saddle on their lowest proposed path": 4, "with an estimated top": 7, "dropped, since a fragment of theirs falls apart by itself": 3}, "layers": 7}, "how_steps_are_given": "Each functional's list is the reaction energy and the barrier (electronic, in eV), and log10 of the rate constant per second at 200, 300 and 400 °C. All are for the bare face, and count from reactants that lie apart, so crowding changes them. A rate is the constant times each reactant's coverage, and a landing's is for one site at its dose's pressure. The bonds and the prefactor are rev-vdW-DF2's, and the prefactor goes with the electronic barrier at 300 °C. The lists of fastest steps rank only scissions, chosen transfers and desorption, and not additions or most other reverse steps, which may be faster.", "cycle": {"simulation": "rev-vdW-DF2's at 400 °C", "outcome": "no growth of TiN", "route": "A closed route for one unit of film, which doesn't run at any useful rate. It's pieced together from the commonest steps in any of that simulation's cycles, with a preference for taking up a co-reactant and for ordinary by-products.", "net": {"reaction": "TiF4(g) + 1/2 H2(g) + NH3(g) → TiN(s) + 4 HF(g)", "electronic energy, and free energy at 200, 300 and 400 °C with each gas at 1 bar, in eV": {"rev-vdW-DF2": [2.73, 1.85, 1.68, 1.5], "r²SCAN+rVV10": [2.87, 2.0, 1.83, 1.65], "optB88-vdW": [2.89, 2.02, 1.85, 1.67], "RPBE": [3.46, 2.58, 2.41, 2.24]}, "agreement": "The functionals agree on the sign at 300 °C, where they differ by up to 0.73 eV, or 38% of its mean size."}, "doses": [{"dose": "TiF4", "sum": "TiF4(g) → TiF4*", "steps": [{"step": "TiF4(g) → TiF4*", "rev-vdW-DF2": [-3.03, 0.0, 3.9, 3.8, 3.8], "r²SCAN+rVV10": [-3.67, 0.0, 3.9, 3.8, 3.8], "optB88-vdW": [-3.25, 0.0, 3.9, 3.8, 3.8], "RPBE": [-1.63, 0.0, 3.9, 3.8, 3.8]}]}, {"dose": "H2", "sum": "2 TiNF2* + 1/2 H2(g) → TiN(s) + TiNF3* + HF(g)", "steps": [{"step": "H2(g) → H2*", "times": "1/2", "rev-vdW-DF2": [-0.12, 0.0, 5.6, 5.6, 5.6], "r²SCAN+rVV10": [-0.17, 0.0, 5.8, 5.7, 5.7], "optB88-vdW": [-0.13, 0.0, 5.7, 5.7, 5.7], "RPBE": [0.07, 0.07, 3.5, 3.9, 4.2]}, {"step": "H2* → 2 H*", "times": "1/2", "rev-vdW-DF2": [0.61, 0.89, 2.6, 4.2, 5.2], "r²SCAN+rVV10": [0.36, 0.85, 3.1, 4.5, 5.5], "optB88-vdW": [0.51, 0.94, 2.0, 3.7, 4.8], "RPBE": [0.54, 0.94, 2.1, 3.7, 4.8], "bonds_at_the_saddle": "H–H 1.19 Å", "log10_prefactor": 11.9}, {"step": "TiNF2* + H* → Ti(NH)F2*", "rev-vdW-DF2": [-0.72, 0.46, 7.8, 8.7, 9.3], "r²SCAN+rVV10": [-0.5, 0.66, 5.7, 7.0, 7.8], "optB88-vdW": [-0.61, 0.63, 6.0, 7.2, 8.1], "RPBE": [-0.84, 0.59, 6.4, 7.6, 8.4], "bonds_at_the_saddle": "N–H 1.37 Å", "log10_prefactor": 12.8}, {"step": "Ti(NH)F2* → Ti(NH)F* + F*", "rev-vdW-DF2": [0.88, 1.75, -5.9, -2.7, -0.4], "r²SCAN+rVV10": [0.77, 1.86, -7.0, -3.6, -1.2], "optB88-vdW": [0.81, 1.75, -5.9, -2.6, -0.4], "RPBE": [0.94, 1.66, -4.9, -1.9, 0.3], "bonds_at_the_saddle": "Ti–F 3.50 Å", "log10_prefactor": 12.8}, {"step": "Ti(NH)F* → TiNF* + H*", "rev-vdW-DF2": [1.06, 1.06, 2.9, 4.6, 5.8], "r²SCAN+rVV10": [0.92, 1.02, 2.9, 4.6, 5.8], "optB88-vdW": [0.94, 1.03, 2.7, 4.4, 5.6], "RPBE": [0.98, 1.03, 2.7, 4.5, 5.7], "bonds_at_the_saddle": "N–H 1.46 Å", "log10_prefactor": 13.9}, {"step": "TiNF2* + F* → TiNF3*", "rev-vdW-DF2": [-0.61, 0.79, 4.0, 5.5, 6.5], "r²SCAN+rVV10": [-0.73, 0.82, 3.7, 5.3, 6.3], "optB88-vdW": [-0.62, 0.79, 4.1, 5.5, 6.6], "RPBE": [-0.41, 0.92, 2.7, 4.4, 5.6], "bonds_at_the_saddle": "Ti–F 3.59 Å", "log10_prefactor": 12.5}, {"step": "TiNF* + H* → TiHNF*", "rev-vdW-DF2": [-1.26, 0.38, 8.5, 9.2, 9.7], "r²SCAN+rVV10": [-1.2, 0.54, 6.7, 7.7, 8.4], "optB88-vdW": [-1.19, 0.52, 6.9, 7.9, 8.6], "RPBE": [-1.19, 0.47, 7.4, 8.3, 9.0], "bonds_at_the_saddle": "Ti–H 2.20 Å", "log10_prefactor": 12.5}, {"step": "TiHNF* → TiHN* + F*", "rev-vdW-DF2": [1.18, 1.91, -7.3, -3.8, -1.3], "r²SCAN+rVV10": [1.24, 2.03, -8.7, -4.9, -2.2], "optB88-vdW": [1.17, 1.89, -7.2, -3.6, -1.2], "RPBE": [1.08, 1.88, -7.0, -3.5, -1.1], "bonds_at_the_saddle": "Ti–F 3.52 Å", "log10_prefactor": 13.0}, {"step": "TiHN* → TiN* + H*", "rev-vdW-DF2": [1.04, 1.39, -0.9, 1.6, 3.4], "r²SCAN+rVV10": [1.02, 1.44, -1.5, 1.1, 3.0], "optB88-vdW": [0.99, 1.38, -0.8, 1.7, 3.4], "RPBE": [0.99, 1.41, -1.1, 1.4, 3.2], "bonds_at_the_saddle": "Ti–H 3.59 Å", "log10_prefactor": 13.8}, {"step": "TiN* → TiN(s), as at a kink, with no saddle by assumption", "reaction_energy_eV": {"rev-vdW-DF2": -4.02, "r²SCAN+rVV10": -4.18, "optB88-vdW": -3.94, "RPBE": -3.71}}, {"step": "F* + H* → HF(g)", "note": "No minimum was found for HF*, whose pieces stand for it.", "rev-vdW-DF2": [1.38, 1.38, 0.0, 2.7, 4.5], "r²SCAN+rVV10": [1.78, 1.78, -4.1, -0.8, 1.6], "optB88-vdW": [1.58, 1.58, -2.0, 1.0, 3.1], "RPBE": [1.15, 1.15, 2.5, 4.7, 6.3], "log10_prefactor": 14.9}]}, {"dose": "NH3", "sum": "TiF4* + TiNF3* + NH3(g) → 2 TiNF2* + 3 HF(g)", "steps": [{"step": "TiNF3* → TiNF2* + F*", "rev-vdW-DF2": [0.61, 1.4, -1.7, 0.9, 2.7], "r²SCAN+rVV10": [0.73, 1.55, -3.3, -0.4, 1.6], "optB88-vdW": [0.62, 1.41, -1.8, 0.8, 2.7], "RPBE": [0.41, 1.33, -0.9, 1.5, 3.3], "bonds_at_the_saddle": "Ti–F 3.59 Å", "log10_prefactor": 13.2}, {"step": "NH3(g) → NH3*", "rev-vdW-DF2": [-0.86, 0.0, 5.3, 5.2, 5.2], "r²SCAN+rVV10": [-0.93, 0.0, 5.3, 5.2, 5.2], "optB88-vdW": [-0.89, 0.0, 5.3, 5.2, 5.2], "RPBE": [-0.37, 0.0, 5.3, 5.2, 5.2]}, {"step": "NH3* → NH2* + H*", "rev-vdW-DF2": [0.78, 1.06, 2.4, 4.1, 5.2], "r²SCAN+rVV10": [0.55, 1.03, 2.7, 4.3, 5.4], "optB88-vdW": [0.64, 1.08, 2.1, 3.8, 5.0], "RPBE": [0.67, 1.1, 1.9, 3.7, 4.9], "bonds_at_the_saddle": "N–H 1.51 Å", "log10_prefactor": 13.3}, {"step": "TiF4* + NH2* → Ti(NH2)F4*", "rev-vdW-DF2": [-0.5, 0.74, 4.4, 5.8, 6.8], "r²SCAN+rVV10": [-0.53, 0.83, 3.4, 5.0, 6.1], "optB88-vdW": [-0.46, 0.78, 4.0, 5.4, 6.5], "RPBE": [-0.49, 0.74, 4.3, 5.7, 6.7], "bonds_at_the_saddle": "Ti–N 3.01 Å", "log10_prefactor": 12.3}, {"step": "Ti(NH2)F4* → Ti(NH)F4* + H*", "rev-vdW-DF2": [0.85, 1.28, 0.5, 2.7, 4.2], "r²SCAN+rVV10": [0.69, 1.32, 0.2, 2.4, 3.9], "optB88-vdW": [0.75, 1.34, -0.1, 2.2, 3.7], "RPBE": [0.79, 1.38, -0.5, 1.8, 3.5], "bonds_at_the_saddle": "N–H 1.41 Å", "log10_prefactor": 13.9}, {"step": "Ti(NH)F4* → Ti(NH)F3* + F*", "rev-vdW-DF2": [0.0, 1.2, 0.2, 2.4, 4.0], "r²SCAN+rVV10": [0.0, 1.33, -1.3, 1.2, 3.0], "optB88-vdW": [-0.02, 1.2, 0.1, 2.4, 3.9], "RPBE": [0.04, 1.14, 0.8, 3.0, 4.4], "bonds_at_the_saddle": "Ti–F 3.63 Å", "log10_prefactor": 12.9}, {"step": "Ti(NH)F3* → Ti(NH)F2* + F*", "rev-vdW-DF2": [0.83, 1.61, -3.3, -0.4, 1.8], "r²SCAN+rVV10": [1.0, 1.81, -5.5, -2.1, 0.3], "optB88-vdW": [0.84, 1.62, -3.4, -0.4, 1.7], "RPBE": [0.44, 1.34, -0.5, 2.0, 3.8], "bonds_at_the_saddle": "Ti–F 3.52 Å", "log10_prefactor": 13.8}, {"step": "Ti(NH)F2* → TiNF2* + H*", "rev-vdW-DF2": [0.72, 1.19, 0.3, 2.3, 3.7], "r²SCAN+rVV10": [0.5, 1.16, 0.5, 2.5, 3.9], "optB88-vdW": [0.61, 1.24, -0.2, 1.9, 3.3], "RPBE": [0.84, 1.44, -2.4, 0.1, 1.8], "bonds_at_the_saddle": "N–H 1.37 Å", "log10_prefactor": 12.8}, {"step": "F* + H* → HF(g)", "times": "3", "values": "as above"}]}]}, "competing_reactions": {"fastest_steps_of_each_reactant_and_ligand": {"TiF4*": [{"step": "TiF4* → TiF3* + F*", "rev-vdW-DF2": [1.22, 1.99, -7.6, -3.9, -1.3], "r²SCAN+rVV10": [1.34, 2.15, -9.3, -5.3, -2.5], "optB88-vdW": [1.21, 1.98, -7.5, -3.8, -1.2], "RPBE": [0.99, 1.87, -6.3, -2.8, -0.4], "bonds_at_the_saddle": "Ti–F 3.76 Å", "log10_prefactor": 13.6}, {"step": "TiF4* + H* → TiF3* + F* + H*", "note": "No minimum was found for HF*, whose pieces stand for it.", "rev-vdW-DF2": [1.22, 2.13, -10.0, -5.9, -3.0], "r²SCAN+rVV10": [1.34, 2.53, -14.3, -9.4, -6.0], "optB88-vdW": [1.21, 2.28, -11.6, -7.2, -4.1], "RPBE": [0.99, 1.95, -8.1, -4.3, -1.6], "bonds_at_the_saddle": "Ti–F 3.72 Å, F–H 0.99 Å", "log10_prefactor": 12.9}, {"step": "TiF4* → TiF4(g)", "rev-vdW-DF2": [3.03, 3.03, -13.8, -8.3, -4.5], "r²SCAN+rVV10": [3.67, 3.67, -20.6, -13.9, -9.3], "optB88-vdW": [3.25, 3.25, -16.1, -10.2, -6.1], "RPBE": [1.63, 1.63, 1.1, 4.0, 6.0], "log10_prefactor": 18.4}], "H2*": [{"step": "H2* → H2(g)", "rev-vdW-DF2": [0.12, 0.12, 13.0, 13.1, 13.1], "r²SCAN+rVV10": [0.17, 0.17, 12.6, 12.7, 12.8], "optB88-vdW": [0.13, 0.13, 13.0, 13.1, 13.1], "RPBE": [-0.07, 0.0, 13.0, 13.1, 13.1], "log10_prefactor": 14.1}, {"step": "H2* → 2 H*", "values": "as above"}, {"step": "H2* + F* → F* + 2 H*", "note": "Its top is the highest of several saddles. No minimum was found for HF*, whose pieces stand for it.", "rev-vdW-DF2": [0.61, 1.48, -2.9, -0.3, 1.5], "r²SCAN+rVV10": [0.36, 1.56, -3.7, -1.0, 0.9], "optB88-vdW": [0.51, 1.54, -3.5, -0.8, 1.1], "RPBE": [0.54, 1.5, -3.0, -0.4, 1.4], "bonds_at_the_saddle": "H–H 1.11 Å, H–F 1.15 Å", "log10_prefactor": 12.8}], "NH3*": [{"step": "NH3* + NH* → 2 NH2*", "rev-vdW-DF2": [-0.42, 0.0, 13.0, 13.1, 13.1], "r²SCAN+rVV10": [-0.51, 0.0, 13.0, 13.1, 13.1], "optB88-vdW": [-0.43, 0.0, 13.0, 13.1, 13.1], "RPBE": [-0.42, 0.04, 12.9, 12.7, 12.5], "bonds_at_the_saddle": "N–H 1.29 Å, N–H 1.34 Å", "log10_prefactor": 13.1}, {"step": "NH3* + N* → NH2* + NH*", "rev-vdW-DF2": [-0.68, 0.15, 11.6, 11.6, 11.6], "r²SCAN+rVV10": [-0.97, 0.11, 12.0, 12.0, 11.9], "optB88-vdW": [-0.91, 0.16, 11.4, 11.5, 11.5], "RPBE": [-1.06, 0.24, 10.6, 10.8, 11.0], "bonds_at_the_saddle": "N–H 1.23 Å, N–H 1.40 Å", "log10_prefactor": 12.9}, {"step": "NH3* → NH3(g)", "rev-vdW-DF2": [0.86, 0.86, 7.0, 8.4, 9.3], "r²SCAN+rVV10": [0.93, 0.93, 6.2, 7.7, 8.8], "optB88-vdW": [0.89, 0.89, 6.7, 8.1, 9.1], "RPBE": [0.37, 0.37, 12.2, 12.7, 13.0], "log10_prefactor": 15.9}, {"step": "NH3* → NH2* + H*", "values": "as above"}]}, "the_precursor_alone": {"about": "One dose and purge of the precursor on the clean face at 400 °C, in rev-vdW-DF2's simulation.", "gases_given_off_less_taken_up_per_nm2": {"TiF4(g)": -3.5, "TiF3(g)": 0.014}, "left_on_each_nm2": {"TiF4*": 3.5}, "one_of_its_routes": "TiF4(g) → TiF4*", "steps": [{"step": "TiF4(g) → TiF4*", "values": "as above"}]}, "by_thermodynamics": {"about": "Each reactant's most favourable overall reaction by itself or with the film, whatever its rate, among the calculated solids and this network's gases, by rev-vdW-DF2's free energy at 300 °C.", "TiF4": "none", "H2": "none", "NH3": {"reaction": "NH3(g) → 3/2 H2(g) + 1/2 N2(g)", "electronic energy, and free energy at 200, 300 and 400 °C with each gas at 1 bar, in eV": {"rev-vdW-DF2": [0.84, -0.01, -0.12, -0.24], "r²SCAN+rVV10": [0.99, 0.14, 0.03, -0.09], "optB88-vdW": [0.77, -0.08, -0.19, -0.31], "RPBE": [0.8, -0.05, -0.16, -0.28]}, "agreement": "The functionals disagree on the sign at 300 °C, where they differ by up to 0.22 eV, or 176% of its mean size."}}, "decomposition_in_the_gas": {"method": "Single points in Gaussian bases in our DFT code, on PBE0-D3(BJ) structures, for the single steps that a search with the learned potential OrbMol-v2 found likeliest. Saddles have transition-state theory's rates, and bonds that break without one a ceiling, from rejoining at every collision. The rates are for 10 Pa of the vapour in 100 Pa of N2, and are forward ones alone, so less is lost where the products rejoin. Surfaces, chains and routes of several steps aren't counted, and can be far faster. Against 5 measured rates of silanes' and aluminium alkyls' eliminations at high pressure, the rates were off by a mean factor of 18.1 in ωB97M-V, 19.8 in PBE0-D3(BJ) and 86.0 in r²SCAN-D4. As free-energy barriers, in ωB97M-V, 8 differences between them of over 0.2 eV (0.68 on average) were 29% off, and 100% had the right sign. So ωB97M-V missed our pass mark (tenfold, with differences under 50% off and 85% right in sign). No transition metal's rate was checked, nor the slowing at low pressure. These rates aren't in the simulation.", "TiF4": {"fastest_at_400_°C": "TiF4 → TiF3 + F", "log10 of a ceiling on the calculated channels' forward rate per second at 200, 300 and 400 °C": {"ωB97M-V": [-42.3, -32.2, -25.2], "PBE0-D3(BJ)": [-42.5, -32.3, -25.3], "r²SCAN-D4": [-46.8, -35.9, -28.3], "ωB97M(2)": [-43.5, -33.2, -26.0], "CCSD(T)": [-43.4, -33.1, -26.0]}}, "H2": {"fastest_at_400_°C": "H2 → 2 H", "log10 of a ceiling on the calculated channels' forward rate per second at 200, 300 and 400 °C": {"ωB97M-V": [-39.8, -31.6, -25.8], "PBE0-D3(BJ)": [-38.0, -30.1, -24.5], "r²SCAN-D4": [-39.4, -31.3, -25.6], "ωB97M(2)": [-39.8, -31.6, -25.8], "CCSD(T)": [-40.2, -31.9, -26.1]}}, "NH3": {"fastest_at_400_°C": "NH3 → NH2 + H", "log10 of a ceiling on the calculated channels' forward rate per second at 200, 300 and 400 °C": {"ωB97M-V": [-38.2, -29.6, -23.6], "PBE0-D3(BJ)": [-36.8, -28.6, -22.7], "r²SCAN-D4": [-36.3, -28.1, -22.3], "ωB97M(2)": [-38.4, -29.8, -23.8], "CCSD(T)": [-37.9, -29.4, -23.5]}}}}, "simulated_growth": {"about": "Simulated every 25 °C. Growth is the metal's atoms a nm² in the last cycle, and counts from 0.15. It's unlimited, as in chemical vapour deposition, if it's over 30 or if a dose of the precursor by itself still deposits over a quarter as much after 200 to 1,900 s of it, on the shared steps, which lack any traps or routes that this cycle's add. That deposit may then still be changing, by tenfold or more. What one reactant deposits otherwise is named at about that share, and etching is a net loss of the metal. Such rates assume an endless supply of gas. Self-limited growth needn't be saturated, since the cycle may clear the residues that stop a reactant by itself. A window is where growth is self-limited, the metal's share of the deposit is within 9 at.% of the film's, the precursor doesn't go on depositing with its residues, and no foreign solid is named. One is named only if it's favoured at the end of every dose (in unlimited growth, of the precursor's), among the elements and the incomplete set of compounds, nearly all binary, that were calculated. The face also has to hold over one atom a nm² of each of its foreign elements, even if only in whole ligands, so a solid may be favoured within a window too. Of several, the one that gains most for each of its atoms is named, though another may be more stable. All four functionals put every checked deposition from a halide, a carbonyl or RuO4 too far uphill, by about half of its enthalpy's mean size, so a lack of growth, or etching, may be false even where they agree.", "doubt": "On a nitride the model has only some of the states through which a real cycle may run, and the metal has to lose its halogens and organic ligands before it joins the film. That can decide the outcome, so a lack of growth may be false.", "rev-vdW-DF2": {"outcomes": {"50 to 650 °C": "no growth of TiN"}, "°C": [100, 150, 200, 250, 300, 350, 400], "Ti in a cycle": [0, 0, 0, 0, 0, 0, 0], "N in a cycle": [0, 0, 0, 0, 0, 0, 0], "Ti from the precursor alone": [0, 0, 0, 0, 0, 0, 0], "at_400_°C_where_the_cycles_give_no_growth": {"left_on_each_nm2": {"TiNF3*": 2.0, "Ti(NH)F3*": 0.92, "TiF4*": 0.19, "TiNF2*": 0.15}, "most_limiting_step": "F* + H* → HF(g), in the dose and purge of NH3. Its barrier on the bare face is 1.38 eV. Made ten times faster both ways, it raises the growth a few cycles later from 9.1e-05 to 0.00042, the most of 31 tried that pile up no residue. Over the last 20 of 200 more cycles the mean growth is 0.00087 with that haste, and 9.1e-05 without."}}, "r²SCAN+rVV10": {"outcomes": {"50 to 600 °C": "no growth of TiN", "625 to 650 °C": "self-limited growth"}, "°C": [100, 150, 200, 250, 300, 350, 400], "Ti in a cycle": [0, 0, 0, 0, 0, 0, 0], "N in a cycle": [0, 0, 0, 0, 0, 0, 0], "Ti from the precursor alone": [0, 0, 0, 0, 0, 0, 0], "at_400_°C_where_the_cycles_give_no_growth": {"left_on_each_nm2": {"TiNF3*": 3.2, "Ti(NH)F4*": 0.14, "F*": 0.11}, "most_limiting_step": "TiHNF* → TiHN* + F*, in the dose and purge of H2. Its barrier on the bare face is 2.03 eV. Made ten times faster both ways, it raises the growth a few cycles later from 4e-05 to 0.00016, the most of 41 tried that pile up no residue. Over the last 20 of 200 more cycles the mean growth is 0.00044 with that haste, and 0.00013 without."}}, "optB88-vdW": {"outcomes": {"50 to 650 °C": "no growth of TiN"}, "°C": [100, 150, 200, 250, 300, 350, 400], "Ti in a cycle": [0, 0, 0, 0, 0, 0, 0], "N in a cycle": [0, 0, 0, 0, 0, 0, 0], "Ti from the precursor alone": [0, 0, 0, 0, 0, 0, 0], "at_400_°C_where_the_cycles_give_no_growth": {"left_on_each_nm2": {"TiNF3*": 3.0, "Ti(NH)F3*": 0.24, "TiF4*": 0.12}, "most_limiting_step": "F* + H* → HF(g), in the dose and purge of NH3. Its barrier on the bare face is 1.58 eV. Made ten times faster both ways, it raises the growth a few cycles later from 4.3e-06 to 0.00011, the most of 25 tried that pile up no residue. Over the last 20 of 200 more cycles the mean growth is 0.00061 with that haste, and 4.3e-06 without."}}, "RPBE": {"outcomes": {"50 to 650 °C": "no growth of TiN"}, "°C": [100, 150, 200, 250, 300, 350, 400], "Ti in a cycle": [0, 0, 0, 0, 0, 0, 0], "N in a cycle": [0, 0, 0, 0, 0, 0, 0], "Ti from the precursor alone": [0, 0, 0, 0, 0, 0, 0], "at_400_°C_where_the_cycles_give_no_growth": {"left_on_each_nm2": {"TiNF3*": 0.46, "TiNF2*": 0.45}, "most_limiting_step": "None was confirmed. Making H2* → 2 H* ten times faster both ways raises the growth a few cycles later from 0.00011 to 0.0024, the most of 1 tried that pile up no residue, but that gain fades. Over the last 20 of 200 more cycles the mean growth is 9.6e-05 with that haste, and 0.00031 without. No other step was followed so long."}}, "rev-vdW-DF2, if every adsorbate crowds every other": {"50 to 650 °C": "no growth of TiN"}, "rev-vdW-DF2, if a metal atom can join or leave the film with one halogen, as at a kink": {"50 to 425 °C": "no growth of TiN", "450 to 500 °C": "self-limited growth", "525 to 650 °C": "no growth of TiN"}}, "one_simulated_cycle": {"about": "Cycle 27 of rev-vdW-DF2's simulation at 400 °C, on each nm². Only the largest amounts are given.", "doses": [{"dose": "TiF4", "gases_given_off_less_taken_up": {"NH3(g)": 0.17, "TiF4(g)": -0.15, "TiF3(g)": 0.053, "H2(g)": 0.014}, "left_after_its_purge": {"TiNF3*": 2.3, "TiF4*": 0.46, "Ti(NH)F3*": 0.43, "TiNF2*": 0.27}, "change_in_solids": {}}, {"dose": "H2", "gases_given_off_less_taken_up": {"H2(g)": -0.48, "NH3(g)": 0.039, "TiF4(g)": 0.025}, "left_after_its_purge": {"TiNF3*": 1.4, "Ti(NH)F3*": 1.1, "TiF4*": 0.47, "TiNF2*": 0.29, "Ti(NH2)F3*": 0.064}, "change_in_solids": {}}, {"dose": "NH3", "gases_given_off_less_taken_up": {"H2(g)": 0.44, "NH3(g)": -0.21, "TiF4(g)": 0.068, "HF(g)": 0.049}, "left_after_its_purge": {"TiNF3*": 2.0, "Ti(NH)F3*": 0.92, "TiF4*": 0.19, "TiNF2*": 0.15}, "change_in_solids": {}}]}, "simulated_window_up_to_400_°C": {"rev-vdW-DF2": "none", "r²SCAN+rVV10": "none", "optB88-vdW": "none", "RPBE": "none", "agreement": "No functional has one.", "rev-vdW-DF2, if every adsorbate crowds every other": "none", "rev-vdW-DF2, if a metal atom can join or leave the film with one halogen, as at a kink": "none"}}